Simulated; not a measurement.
{"formula": "Sr4RhTaO8", "space_group": "Cmmm", "property": "point defect", "of": {"defect": "F on O's site", "site": ["O", "4i", 0, 0.1642, 0]}, "method": {"name": "r²SCAN supercell at one k-point, searched from several starting structures in PBEsol, corrected for its size, and set against HSE06's band edges", "program": "VASP 6.6.1, with our DFT code for the band edges and the permittivity, and pydefect 0.10.1 for the correction"}, "notes": ["The remaining notes are on the crystal's structure and ground state.", "In our tests on compounds of Rh, Ir, Pd, Pt or Au with oxygen or a halogen, the gap in r²SCAN was typically 30 to 50% narrower than HSE06's, which may itself be too wide."], "values": {"host_band_gap_eV": 3.5, "stable_charges": [1, 0, -1], "transition_levels": [{"charges": "+1/0", "above_valence_band_eV": 2.31, "below_conduction_band_eV": 1.19}, {"charges": "0/-1", "above_valence_band_eV": 2.42, "below_conduction_band_eV": 1.08}], "formation_energy_with_fermi_level_at_valence_band_top_eV": {"+1": -0.53, "0": 1.78, "-1": 4.2}, "formation_energy_with_fermi_level_in_mid_gap_eV": 1.22, "growth_for_these_energies": {"favours_the_defect": "most", "chemical_potentials_from_elements_at_0_K_eV": {"F": -4.42, "O": -2.13}, "in_equilibrium_with": ["elemental Rh", "solid Sr₆Ta₂O₁₁ (structure by analogy)", "solid SrF₂ from the Materials Project", "solid Sr₄Ta₂O₉ from Alexandria"]}, "unpaired_electrons": {"+1": 0, "0": 1, "-1": 0}, "capture_of_a_carrier": {"charge_before": 0, "captures": "hole", "zero_phonon_line_eV": 2.31, "relaxation_energy_eV": 1.34, "mean_phonon_energy_meV": 48, "huang_rhys_factor": 27.8, "classical_barrier_to_nonradiative_capture_eV": 0.17, "emission_peak_if_radiative_eV": 0.97, "emission_width_at_300_K_eV": 0.7}}, "structure": {"cell": {"a": 5.574, "b": 12.697, "c": 5.568}, "sites": [["Sr", "4i", 0, 0.3524, 0], ["Sr", "4j", 0, 0.1453, 0.5], ["Rh", "2a", 0, 0, 0], ["Ta", "2c", 0.5, 0, 0.5], ["O", "4i", 0, 0.1642, 0], ["O", "4j", 0, 0.34, 0.5], ["O", "8o", 0.2529, 0, 0.2539]], "relaxed_in": "r²SCAN", "starting_structure": "a guess, made by putting other elements into another crystal's structure, and relaxing or resizing it with learned potentials"}, "ground_state": {"method": "r²SCAN", "program": "our DFT code", "energy_above_hull_meV_per_atom": 0, "magnetic_order": "none"}, "notes_on_the_results": {"notes": ["Charges from +1 to −1 were calculated, in a supercell of 84 atoms whose images lie 11.1 Å apart. There, at one mean-value k-point, away from Γ, VASP relaxed 14 defect structures with PBEsol, and then, with r²SCAN, the best at each charge that the defect held. A relaxation stops, often at its first step in the second functional, once it is predicted to gain under 4 meV more in the first or 8 meV in the second, and that gain is counted. One that runs out of steps may have up to 50 meV left. The size correction (after Kumagai and Oba) uses a static permittivity of 13 to 21 by axis. Of three sites it is on the one that is lowest at a charge of +1, by 0.27 and 1.07 eV in PBEsol. Its other charges were started only there, and on another site its levels may differ.", "Aligned by the mean electrostatic potential, HSE06's valence-band top lies 0.96 eV below r²SCAN's, and its conduction-band bottom 0.68 eV above r²SCAN's, whose gap is 1.86 eV with the supercell's settings. These values leave out spin–orbit coupling, which hardly changes the ground state's gap. Unless it is said below, a deep level stays put while those edges move, so its depth changes by that edge's shift.", "At a charge of +1, it has 1 Rh at 2.18 Å and 5 Sr at 2.45 to 2.96 Å, where O had 1 Rh at 2.09 Å and 5 Sr at 2.39 to 2.80 Å. At a charge of 0, with one unpaired electron and 76% of the atoms' spin on one Rh, it has 3 Sr at 2.30 to 2.59 Å and 1 Rh at 2.50 Å, where O had 1 Rh at 2.09 Å and 5 Sr at 2.39 to 2.80 Å (of which 2 Sr are now 3.40 to 3.48 Å away), and lies 0.7 Å off the site. At a charge of −1, it has 4 Sr at 2.34 to 2.51 Å and 3 O at 2.63 to 2.71 Å, where O had 1 Rh at 2.09 Å and 5 Sr at 2.39 to 2.80 Å (of which 2 Sr are now 4.61 to 4.66 Å away and 1 Rh is now 3.29 Å away), and lies 2.1 Å off the site.", "At a charge of 0 the defect can capture a hole from the valence-band top, which frees 2.31 eV. The atoms then move, by 4.4 amu^½ Å in mass-weighted distance, and give 1.34 eV to phonons, so the emission peaks at 0.97 eV. Of that relaxation, 0.27 eV is the correction for the cell's size, mostly for the ions' polarisation beyond it. The motion and its forces are only those within the cell. By the forces that set off that motion, the phonons' mean energy is 48 meV, and so the Huang–Rhys factor is 28. That makes the band 0.60 eV wide at half its height in the cold, and 0.70 eV at 300 K. The two states' parabolas cross 0.17 eV up, which is the classical barrier to capture without light. Any error in HSE06's gap passes into these energies. Stiff modes rule the phonons' mean energy, so the Huang–Rhys factor is a lower bound. The hole is taken from its band's edge, though by this method it first traps itself in this crystal, by 0.44 eV, which would lower the zero-phonon line by as much. In our tests in GaN, this method's emission peaks were 0.15 to 0.9 eV too low.", "F₂ and O₂ are taken as no richer than at 1000 K and 1 bar, and all else is at 0 K. With the Fermi level less than 0.53 eV above the valence-band top its energy is below zero, so it would form until it had pushed the Fermi level back.", "The charge 0 is stable by only 0.05 eV, which is within this method's error, so it may not be stable at all. At a charge of −1 it has moved so far that it is really an interstitial beside a vacancy. Only the nearest neighbours are listed, so longer bonds may be left out. In such a compound of Rh and Ta, HSE06's gap may be too wide as well as too narrow, and the levels' depths err with it. The edges' error also passes into the formation energies of charged states, and of those with a shallow or localised carrier."], "on_the_method": {"known_error": "Twenty donors' levels were 0.15 eV from measured ones on average, but the seven deeper than 0.1 eV were 0.4 off and the worst 1.4; formation energies were 0.5 eV off for Schottky and Frenkel pairs, nearly all in halides, and a like calculation of neutral oxygen vacancies was 0.8 eV off."}}, "run_times": {"this_property": ["Our DFT code, r²SCAN single point (14 atoms, 48 k-points): 13 s on 4 vCPUs (Intel Xeon).", "Our DFT code, HSE06 single point with band energies (14 atoms, 48 k-points, bands at 3 k-points): 2.2 min on 16 vCPUs (Intel Xeon).", "Our DFT code, r²SCAN single point with band energies (14 atoms, 162 k-points, bands at 4 k-points): 22 s on 4 vCPUs (Intel Xeon).", "Our DFT code, r²SCAN DFPT Γ-point phonons, permittivity and Born charges with their ground state (14 atoms, 96 k-points, further k-points of its own for the field's response): 52 s on 16 vCPUs (AMD EPYC).", "pydefect, finite-size charge corrections, 15 runs: 2 to 4 s each on 4 vCPUs (Intel Xeon), summing to 37 s.", "Its runs, timed or not, include those on the perfect crystal, and any on an element, but not those behind its hull of competing phases."]}}